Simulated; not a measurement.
{"formula": "Ca7HfN6", "space_group": "Ibam", "property": "Bader charges", "method": {"name": "r²SCAN, with Bader's analysis of the density", "program": "our DFT code", "known_error": "In our tests on over 100 crystals, our DFT code's and VASP's mean charges of an element differed by 0.01 e in the median, and by about 0.3 e at most, in perchlorates, where our DFT code's match a calculation with all the electrons."}, "notes": ["Sites are numbered by element in the order of the structure's list, and are given only where an element's atoms differ by 0.05 e or more.", "A Bader charge is not an oxidation state: in a salt it's usually smaller, and in an alloy it also counts how the atoms share the space.", "Our own script averages the atoms' charges, and gives any maximum of the density on a bond between two like atoms of a non-metal or metalloid to those atoms.", "The values leave out spin–orbit coupling.", "The remaining notes are on the crystal's structure and ground state.", "The gap in r²SCAN is typically 20 to 30% too narrow, by our tests."], "structure": {"cell": {"a": 6.349, "b": 11.692, "c": 12.944}, "sites": [["Ca", "4a", 0, 0, 0.25], ["Ca", "8j", 0.2185, 0.0428, 0], ["Ca", "16k", 0.1148, 0.2727, 0.1219], ["Hf", "4b", 0.5, 0, 0.25], ["N", "8j", 0.1196, 0.8429, 0], ["N", "16k", 0.1979, 0.3923, 0.3283]], "relaxed_in": "r²SCAN", "starting_structure": "a calculated one from the Materials Project"}, "values": {"mean_charges_e": {"Ca": 1.41, "Hf": 2.1, "N": -2.0}, "charges_of_unlike_sites_e": {"Ca1": 1.45, "Ca2": 1.4, "Ca3": 1.41, "N1": -2.03, "N2": -1.98}, "mean_basin_volumes_Å3": {"Ca": 13.9, "Hf": 13.1, "N": 21.6}}, "ground_state": {"method": "r²SCAN", "program": "our DFT code", "energy_above_hull_meV_per_atom": 53, "magnetic_order": "none"}, "run_times": {"this_property": ["Our DFT code, r²SCAN single point with Bader charges (28 atoms, 96 k-points): 16 s on 16 vCPUs (AMD EPYC)."]}}